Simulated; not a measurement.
{"formula": "TaPt3", "space_group": "P2_1/m", "property": "plasma frequency and Fermi velocity", "method": {"name": "r²SCAN", "program": "The DFT code and BoltzTraP2 26.3.1", "known_error": "In our tests on 28 metals, its plasma frequencies missed the measured ones by 13% in the median and were mostly too high, most of all in the magnets Fe and FeSn, at 1.7 and 2.6 times the measured."}, "notes": ["BoltzTraP2 interpolated the bands from 630 irreducible k-points. The sums over the Fermi surface are at 300 K, without spin–orbit coupling. The plasma frequency is Drude's, unscreened. All electrons are taken to have one mean free path λ, which isn't calculated. Correlations that make electrons heavier are left out."], "values": {"plasma_frequency_eV": 2.62, "rms_fermi_velocity_1e5_m_per_s": 3.55, "resistivity_times_mean_free_path_1e-16_ohm_m2": 28.4, "lowest_plasma_frequency_eV": 1.99, "highest_plasma_frequency_eV": 3.0, "resistivity_times_mean_free_path_along_best_axis_1e-16_ohm_m2": 22.8, "resistivity_times_mean_free_path_along_worst_axis_1e-16_ohm_m2": 45.6}, "structure": {"cell": {"a": 4.893, "b": 5.564, "c": 9.324, "beta": 100.59}, "sites": [["Ta", "2e", 0.1213, 0.25, 0.3777], ["Ta", "2e", 0.2873, 0.25, 0.8728], ["Pt", "2e", 0.7077, 0.25, 0.1283], ["Pt", "2e", 0.8925, 0.25, 0.6244], ["Pt", "4f", 0.2088, 0.0014, 0.1227], ["Pt", "4f", 0.38, -0.0013, 0.6257]], "relaxed_in": "r²SCAN", "starting_structure": "a measured one from the Crystallography Open Database"}, "ground_state": {"method": "r²SCAN", "program": "dft", "energy_above_hull_meV_per_atom": 0, "magnetic_order": "none"}, "notes_on_the_results": {"notes": ["The plasma frequency is 3.00 eV along b, 2.76 at 35° from a and 1.99 at 35° from the normal to the ab plane, with a root mean square of 2.62.", "The resistivity times λ is 22.8 × 10⁻¹⁶ Ω m² along b, 25.0 at 24° from a and 45.6 at 24° from the normal to the ab plane, with a harmonic mean of 28.4."]}, "run_times": {"this_property": ["r²SCAN single point with band energies, 5 runs (16 atoms, 192 k-points): from 21 s (bands at 92 k-points) to 81 s (bands at 630 k-points) on 16 vCPUs (AMD EPYC), summing to 3.6 min.", "BoltzTraP2, band interpolation and Boltzmann transport, 3 runs (16 atoms, 9 bands): from 2 s (92 irreducible k-points) to 4 s (630 irreducible k-points) on 4 vCPUs (Intel Xeon), summing to 9 s.", "Together these used 58 vCPU-minutes."]}}